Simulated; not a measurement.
{"formula": "Ga3AlO6", "space_group": "P-1", "property": "point defect", "of": {"defect": "Ce on Ga's site", "site": ["Ga", "2i", 0.0764, 0.3186, 0.1892]}, "method": {"name": "HSE06 supercell at one k-point, with the atoms held where r²SCAN left them after a search in PBEsol, and corrected for its size", "program": "VASP 6.6.1, with our DFT code for the band gap and the permittivities, and pydefect 0.10.1 for the correction", "known_error": "Levels of a 4f shell weren't checked against measurement, but in r²SCAN Eu's lay 1.1 and 2.9 eV nearer the valence band, in two crystals, than an empirical model of spectra puts them."}, "notes": ["Only the nearest neighbours are listed, so longer bonds may be left out.", "The remaining notes are on the crystal's structure and ground state.", "The gap in r²SCAN is typically 20 to 30% too narrow, by our tests."], "caution": "Some of these results are doubtful; see the notes after them.", "values": {"host_band_gap_eV": 4.63, "stable_charges": [1, 0], "transition_levels": [{"charges": "+1/0", "above_valence_band_eV": 3.15, "below_conduction_band_eV": 1.48}]}, "structure": {"cell": {"a": 6.001, "b": 6.244, "c": 6.498, "alpha": 71.31, "beta": 62.51, "gamma": 76.06}, "sites": [["Ga", "2i", 0.0764, 0.3186, 0.1892], ["Ga", "2i", 0.1054, 0.1787, 0.7049], ["Ga", "2i", 0.401, 0.8149, 0.2957], ["Al", "2i", 0.4206, 0.6808, 0.8207], ["O", "2i", 0.0618, 0.6551, 0.0613], ["O", "2i", 0.1294, 0.9929, 0.248], ["O", "2i", 0.2335, 0.3286, 0.3884], ["O", "2i", 0.2851, 0.6709, 0.6145], ["O", "2i", 0.3706, 0.998, 0.7633], ["O", "2i", 0.4497, 0.352, 0.9365]], "relaxed_in": "r²SCAN", "starting_structure": "an ordered model of a disordered alloy, made by putting other elements into a structure from the Materials Project or the Crystallography Open Database and relaxing it with the learned potential PET-OMat"}, "ground_state": {"method": "r²SCAN", "program": "our DFT code", "energy_above_hull_meV_per_atom": 3, "magnetic_order": "none"}, "notes_on_the_results": {"notes": ["Charges from +1 to −1 were calculated, in a supercell of 100 atoms whose images lie 10.4 Å apart. There, at one mean-value k-point, away from Γ, VASP relaxed eleven defect structures with PBEsol, and then, with r²SCAN, the best at each charge that the defect held. A relaxation stops, often at its first step in the second functional, once it is predicted to gain under 4 meV more in the first or 8 meV in the second, and that gain is counted. One that runs out of steps may have up to 50 meV left. The size correction (after Kumagai and Oba) uses a static permittivity of 9.2 to 11.9 by axis. Of three sites it is on the one that is lowest at a charge of +1, by 0.35 and 0.47 eV in PBEsol. Its other charges were started only there, and on another site its levels may differ.", "VASP then ran HSE06 on two of the defect's structures and on the perfect cell, with the atoms held. Those are the states that were stable in r²SCAN or might become so, and the hybrid hasn't tested any other charge. The valence-band top is the perfect cell's highest level, moved by r²SCAN's step from its k-point to the true top, and the gap of 4.6 eV is HSE06's by our DFT code.", "As the Fermi level rises through the gap, the defect's charge goes from +1 to 0. (+1/0) lies 3.15 eV above the valence-band top and 1.48 eV below the conduction-band bottom. No negative state was found to be stable in the gap.", "Counting from the valence-band top, the study from r²SCAN's energies, in the same gap, has (+1/0) at 3.55 eV.", "At a charge of +1, it has 6 O at 2.14 to 2.34 Å, where Ga had 6 O at 1.92 to 2.09 Å. At a charge of 0, with one unpaired electron and 98% of the atoms' spin on one Ce, it has 6 O at 2.20 to 2.41 Å, where Ga had 6 O at 1.92 to 2.09 Å, and lies 0.3 Å off the site.", "At a charge of +1, HSE06 leaves a force of 0.7 eV/Å, net of any in the perfect cell, on an atom, so that state might gain up to some tenths of an eV by relaxing.", "Where Ce has a partly filled d or f shell, its levels are less sure, since its structures and spins are r²SCAN's, and a hybrid too can misplace such a shell. Spin–orbit coupling is left out, though it is strong in the f shell of Ce. At a charge of −1 the extra electrons spread widely from each of the search's usual starting structures that settled in PBEsol, whose conduction band lies too low. So four distorted starting structures were relaxed again at a k-point where that band lies 1.01 eV higher. The lowest structure that kept those electrons localised wasn't the best at that charge back at the usual k-point. A DX centre isn't ruled out.", "HSE06 often makes so wide a gap too narrow, by a few tenths of an eV or, in the widest, by over 2 eV, so levels may lie further from one edge or both than is given, and one just inside the true gap may be missed."]}, "run_times": {"this_property": ["Our DFT code, r²SCAN single point (20 atoms, 48 k-points): 13 s on 4 vCPUs (AMD EPYC).", "Our DFT code, HSE06 single point with band energies (20 atoms, 3×3×3 k-mesh, bands at 2 k-points): 47 s on 16 vCPUs (AMD EPYC).", "Our DFT code, r²SCAN single point with band energies (20 atoms, 100 k-points, bands at 4 k-points): 10 s on 16 vCPUs (AMD EPYC).", "Our DFT code, r²SCAN DFPT Γ-point phonons, permittivity and Born charges with their ground state (20 atoms, 48 k-points, further k-points of its own for the field's response): 53 s on 16 vCPUs (AMD EPYC).", "pydefect, finite-size charge corrections, 13 runs: 2 to 4 s each on 4 vCPUs, summing to 35 s.", "Its runs, timed or not, include those on the perfect crystal, and the semilocal search for the defect's structures."]}}